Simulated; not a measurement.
{"formula": "Sr6Bi2Al12O27", "space_group": "R3", "property": "spin–orbit splittings at the band edges", "method": {"name": "r²SCAN with spin–orbit coupling", "program": "dft", "known_error": "In our tests on 11 semiconductors with no atom heavier than tellurium, r²SCAN's split-off energies were typically 5% under the measured ones (in Carrier and Wei, arXiv:cond-mat/0403409), while its gaps are usually too narrow, and its spin splittings have had only one test against measurement (Sakano et al., arXiv:1205.3005)."}, "notes": ["The bands, and so the gap, were made self-consistent with spin–orbit coupling, with no atom moved.", "Coordinates of k are in the reciprocal axes of the conventional cell.", "The remaining notes are on the crystal's structure and ground state.", "With spin–orbit coupling a gap in r²SCAN is usually too narrow, so it needn't be nearer the real one than the gap without."], "caution": "The crystal's structure or ground state is in some doubt; see the notes after the results.", "values": {"r²SCAN_gap_without_the_coupling_eV": 4.02, "r²SCAN_gap_with_the_coupling_eV": 3.47, "valence_top_at": "Γ", "conduction_bottom_at": "near k = (0.96, 0, 0.02)", "valence_spin_splitting_meV": 0, "valence_spin_splitting_coefficient_α_eV_Å": "under 0.05", "conduction_spin_splitting_meV": 41, "conduction_spin_splitting_coefficient_α_eV_Å": 0.19}, "structure": {"cell": {"a": 17.777, "c": 7.138}, "sites": [["Sr", "9b", 0.0815, 0.5201, 0], ["Sr", "9b", 0.1923, 0.7762, 0.8184], ["Bi", "3a", 0, 0, 0.0124], ["Bi", "3a", 0, 0, 0.4345], ["Al", "9b", 0.0202, 0.2809, 0.9578], ["Al", "9b", 0.0721, 0.686, 0.1866], ["Al", "9b", 0.0775, 0.878, 0.7805], ["Al", "9b", 0.1959, 0.0772, 0.7059], ["O", "9b", 0.0138, 0.7322, 0.2828], ["O", "9b", 0.0287, 0.1475, 0.6342], ["O", "9b", 0.0554, 0.593, 0.3053], ["O", "9b", 0.062, 0.3841, 0.8606], ["O", "9b", 0.0765, 0.5147, 0.6252], ["O", "9b", 0.0912, 0.0027, 0.2268], ["O", "9b", 0.1303, 0.391, 0.5082], ["O", "9b", 0.1499, 0.1226, 0.8608], ["O", "9b", 0.1836, 0.7649, 0.1881]], "relaxed_in": "r²SCAN", "starting_structure": "a calculated one from the Materials Project"}, "ground_state": {"method": "r²SCAN", "program": "dft", "energy_above_hull_meV_per_atom": 0, "magnetic_order": "none"}, "notes_on_the_results": {"notes": ["Without the coupling, neither edge is a threefold level that lies clear of the other bands, so no split-off energy is given.", "Spins at the valence edge: the band's two branches lie within 1 meV of each other. Near Γ they have no splitting that is linear in k, or one with a coefficient under 0.05 eV Å. The fit gives about 0.009, which is too small to be resolved here.", "Spins at the conduction edge: the band's two branches lie 41 meV apart. The edge lies 0.197 Å⁻¹ from the zone-boundary point k = (0.5, 0.5, 0), where time reversal makes them meet, and 22 meV lower than the band there. Near that point they part by 2αk, with a linear coefficient α of 0.19 eV Å roughly along [1 −1 3] and next to nothing across it. The spins keep mostly to one axis, along [0 0 1]. Their component along it makes up 100% of their squared length, with each direction of k weighted by its splitting squared. Rashba's pattern makes up 30% of the spins' squared length, with the same weights.", "The remaining notes are on the crystal's structure and ground state.", "The ground state's band edges weren't searched for again with spin–orbit coupling, so its gap with that may be too wide.", "Without spin–orbit coupling, a wide gap in r²SCAN of an oxide of Bi is typically within about 10% of the measured edge of absorption."]}, "run_times": {"this_property": ["r²SCAN+SOC single point with band energies (47 atoms, 16 k-points, with a search for the band edges over many further k-points): 2.2 min on 16 vCPUs (AMD EPYC)."]}}